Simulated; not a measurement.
{"reaction": "[Au(H₂O)₂]⁺ + C₂H₇NO ⇌ [Au(C₂H₇NO)(H₂O)]⁺ + H₂O", "what": "Binding of C₂H₇NO, to give Au(I) with 1 × ethanolamine, at a net charge of +1", "ligand": {"name": "ethanolamine", "as_a_neutral_molecule": "C₂H₇NO", "SMILES_without_its_movable_protons,_and_with_its_donors_numbered": "[NH2:1]CC[O-:2]"}, "about": "An equilibrium in water at 25 °C and infinite dilution, of the sort that decides what wet etches, cleans and polishes dissolve and keep in solution. A complex here has one central atom, and is given in its lowest form found, with whatever number of bound waters that has. Ions and ligands are crossed to fill series, so many of these species would really precipitate, polymerise or react further, or form too slowly to be seen, and none of that is considered.", "series": ["Binding of C₂H₇NO, to give M(I) with 1 × ethanolamine, at a net charge of +1", "Binding of L, with a charge of 0, to give Au(I) with 1 × L, at a net charge of +1", "Binding of C₂H₇NO, to give Au(I) with n × ethanolamine, at a net charge of +1"], "method": {"solvent": "There are two models of the water, both inside a continuum. The fuller one gives each solute 12 explicit outer waters, beyond any that are bound to its centre. The other has no outer waters. The continuum has no hydrogen bonds, and hydrates small or highly charged ions too weakly, so without outer waters a reaction that neutralises charge is often too favourable by many powers of ten.", "structures": "The learned potential OrbMol-v2, with a cheap continuum and corrections from DFT, searched the number of bound waters, the donors, the protons' places, the shape and the conformation. The lowest forms were then relaxed in B3LYP-D4 by PySCF, in C-PCM water with SMD's radii, with def2-SVP on H to F, def2-TZVP on heavier atoms (less the main groups' f functions), and diffuse functions on N, chalcogens and halogens. They were ranked by their free energy in ωB97M-V, the main method, less 8 kJ/mol for each bound water, which is our estimate of its gain from outer waters. The lowest was given outer waters, as were any close second and any likely form with one or two more bound waters, which may last only among outer ones. The lowest of those was then taken, by that method and the potential's vibrations, or by DFT's own where those were in doubt. It's used in every method. The model with no outer waters uses the form from which that cluster was begun, which needn't be its own lowest. Except under its clusters, a species is described below as it is with no outer waters.", "outer_waters": "The learned potential searched about 250 arrangements of the outer waters on that form, and B3LYP-D4 relaxed the whole of the likeliest cluster in which the solute keeps its protons and ligands. Its vibrations are from one-sided differences of DFT's forces, less the potential's estimate of their anharmonic error. A solute X has the chemical potential of X(H₂O)₁₂, less that of (H₂O)₁₂ at a twelfth of the liquid's concentration. One minimum so stands for the liquid's many arrangements. Bound waters may come off as it relaxes, which leaves more than 12 outer ones, and those further ones are subtracted at water's own chemical potential. The solute's conformation isn't searched again among the waters, so it may keep an inner hydrogen bond that they would really open. A free ligand, or an ion with only water's ligands, usually has the mean of two or three independent searches. Any CCSD(T) value with outer waters is ωB97M-V's, plus what CCSD(T) changes in the reaction without them, in which each proton is for this counted as H₃O⁺ less H₂O. There is none if a species has another form among the waters.", "free_energies": "All methods share the terms for nuclear motion: a rigid rotor with B3LYP-D4's unscaled harmonic vibrations, from differences of its forces, with Grimme's free-rotor entropy for modes under about 100 cm⁻¹. Small imaginary wavenumbers, which waters' nearly free turns often give, count as real. The terms include the spin's multiplicity and the symmetry number, which for a complex and its clusters is that of its donors on the nearest ideal polyhedron, halved if it's chiral and its ligand isn't. A linear complex has the whole molecule's, if that is larger. Other forms, conformers and orbital degeneracy aren't counted. Solutes are at 1 mol/L, and water is the pure liquid.", "energies": "Final energies are single points by PySCF, in the def2-TZVPD basis with density fitting, in SMD's continuum of water at 25 °C, with SMD18's radii for Br and I and at least 2 Å for each metal. Elements past Kr have def2's scalar-relativistic core potentials, and there is no other relativity, no spin–orbit coupling and no counterpoise correction. The second continuum is C-PCM, with 1.2 times the van der Waals radii (1.32 Å for H, and at least 2.4 Å for metals) and no surface tensions. The values in a vacuum are on the same structures. There most ions with two or more negative charges don't bind their last electrons, which only the basis holds in. CCSD(T) is a composite estimate of its basis limit in a vacuum, with ωB97M-V's solvation energy added: Hartree–Fock in quadruple zeta, MP2's correlation extrapolated from triple and quadruple zeta (both by PySCF), and Psi4's DLPNO-CCSD(T) less its local MP2 in triple zeta, with its normal cut-offs, but for a tight one on pairs and looser ones on triples. The bases are jun-cc-pV(n+d)Z for H, B to F and Al to Cl, cc-pwCVnZ for the d block, and aug-cc-pwCVnZ less its highest diffuse shell for the heavier p block, with core potentials from Cu on. The d block's outer cores and the heavier p block's d shells are correlated, and other cores are frozen. On 14 small reactions of ours, the local approximation was 0.014 eV (0.6% of their mean size) from canonical CCSD(T) on average, and at most 0.04 eV (3%), and bound every complex a little too weakly.", "water": "With outer waters, a water molecule's chemical potential is the step from (H₂O)₁₂ to (H₂O)₁₃, by the means of about 16 searches of each. Without them, it's that of one molecule in the continuum, at 55.34 mol/L.", "properties": "Charges, spins and Wiberg's bond orders are of ωB97M-V's orbitals in SMD, in intrinsic atomic orbitals that are built on the free atoms' Hartree–Fock orbitals. The frontier levels are that calculation's too, where the lowest empty one is often a diffuse state, and the dipole is about the centre of mass.", "tests": "Of 464 species that were searched again with twice the starts, 13 came out over 14 kJ/mol lower with outer waters, which is 2.5 powers of ten in a constant, and 13 as much higher. The largest fall was 25 kJ/mol. Of 925 searches of outer waters on ions that had several, 1 ended over 25 kJ/mol above their middle one, or the lower of two. Such a stray is left out, but wouldn't be noticed in a complex with a ligand, which nearly always has only one. In 189 reactions with no outer waters, ωB97M-V/def2-QZVPPD was 2.9 kJ/mol from the main method on average (4.2% of their free energies' mean size). In 189 reactions with no outer waters, ωB97M-V by Psi4 was 0.9 kJ/mol from the main method on average (1.3% of their free energies' mean size).", "runs": "The runs below include those on rival forms, whose warnings needn't apply to the forms that are used."}, "results": [{"model": "with 12 outer waters", "equation": "[Au(H₂O)₂]⁺ + C₂H₇NO ⇌ [Au(C₂H₇NO)(H₂O)]⁺ + H₂O", "known_error": "Against 553 binding constants that were measured, or follow from measured constants, ωB97M-V's values with 12 outer waters were 2.5 powers of ten off on average (50% of their mean size), with a mean error of +1.8. The other methods' average misses were: PBE0-D3(BJ) 3.3, r²SCAN-D4 2.9, CCSD(T) 2.5 (on 131). Between like-charged cases that differ only in the ion or the ligand, the 2741 changes were off by 67% of their measured mean size, and 92% of the 1754 of a power of ten or more had the right sign. Within one oxidation state, the 2708 changes were off by 67% of their measured mean size, and 92% of the 1736 of a power of ten or more had the right sign. The check of ωB97M-V, whose marks were 2 powers of ten, 50% and 85%, was missed. For the 172 with a ligand that we class, like this one, as binding by two donors, the mean error was +2.3, with a standard deviation of 1.8. For the 8 with this case's charges, the mean error was +0.3, with a standard deviation of 1.5. Too few have this ion or this ligand to give an error for those.", "scatter": "Independent searches of one solute's outer waters scatter by about 6 kJ/mol, which here is a standard deviation of about 1.3 in the value.", "log₁₀ K of binding": {"ωB97M-V": 9.8, "PBE0-D3(BJ)": 9.8, "r²SCAN-D4": 9.4, "CCSD(T)": 11.7}, "agreement": "The 4 methods agree in sign, and span 2.3, or 23% of ωB97M-V's value. They share the structures and the model of the water, whose errors aren't in that spread."}, {"model": "with no outer waters", "equation": "[Au(H₂O)₂]⁺ + C₂H₇NO ⇌ [Au(C₂H₇NO)(H₂O)]⁺ + H₂O", "known_error": "Against 553 binding constants that were measured, or follow from measured constants, ωB97M-V's values with no outer waters were 9.3 powers of ten off on average (185% of their mean size), with a mean error of +9.3. The other methods' average misses were: PBE0-D3(BJ) 10.0, r²SCAN-D4 10.1, LC-ωPBE-D3(BJ) 10.4, CCSD(T) 9.1 (on 188). Between like-charged cases that differ only in the ion or the ligand, the 2741 changes were off by 121% of their measured mean size, and 93% of the 1754 of a power of ten or more had the right sign. Within one oxidation state, the 2708 changes were off by 120% of their measured mean size, and 93% of the 1736 of a power of ten or more had the right sign. The check of ωB97M-V, whose marks were 2 powers of ten, 50% and 85%, was missed. For the 172 with a ligand that we class, like this one, as binding by two donors, the mean error was +9.8, with a standard deviation of 4.6. For the 8 with this case's charges, the mean error was +3.2, with a standard deviation of 1.3. Too few have this ion or this ligand to give an error for those.", "log₁₀ K of binding": {"ωB97M-V": 13.7, "PBE0-D3(BJ)": 15.4, "r²SCAN-D4": 15.5, "LC-ωPBE-D3(BJ)": 14.8, "CCSD(T)": 15.7}, "agreement": "The 5 methods agree in sign, and span 2.0, or 15% of ωB97M-V's value. They share the structures and the model of the water, whose errors aren't in that spread.", "in_another_continuum": {"ωB97M-V in C-PCM": 15.7}}], "free_energy's_parts_kJ_per_mol": {"ωB97M-V energy in a vacuum": -137.5, "ωB97M-V SMD solvation": 42.2, "B3LYP-D4 nuclear motion, with spin and symmetry": 17.1, "total with no outer waters": -78.2, "ωB97M-V change to the model with outer waters": 22.5, "total with 12 outer waters": -55.7}, "species": [{"species": "[Au(H₂O)₂]⁺", "spin": "singlet", "coordination_number": 2, "shape": "linear", "bonds_to_the_centre": [{"donor": "H₂O", "B3LYP-D4_lengths_Å": [2.071, 2.071], "ωB97M-V_bond_orders": [0.32, 0.32]}], "ωB97M-V_charges_e": {"Au": 0.61, "H₂O, on average": 0.2}, "most_positive_proton": {"on": "O", "ωB97M-V_charge_e": 0.456, "B3LYP-D4_bond_length_Å": 0.975}, "ωB97M-V_levels_eV": {"highest filled": -10.307, "lowest empty": 0.31}, "ωB97M-V_dipole_D": 3.7, "ωB97M-V_SMD_solvation_energy_kJ_per_mol": -307.2, "CCSD_T1_diagnostic": 0.0131, "B3LYP-D4_zero_point_energy_kJ_per_mol": 132.3, "B3LYP-D4_symmetric_stretch_of_the_bonds_to_the_centre_cm⁻¹": 413, "symmetry_number": 2, "searched": {"relaxations by the learned potential": 264, "constitutions ranked by DFT": 5, "forms that DFT began to relax": 6}, "its_clusters_with_outer_waters": [{"hydrogen_bonds_given_to_the_outer_waters": 4, "hydrogen_bonds_taken_from_them": 1, "ωB97M-V_charge_on_them_e": 0.39, "B3LYP-D4_bonds_to_the_centre_Å": {"H₂O": [2.047, 2.049]}, "ωB97M-V_chemical_potential_less_that_with_no_outer_waters_kJ_per_mol": -19.6}, {"hydrogen_bonds_given_to_the_outer_waters": 4, "hydrogen_bonds_taken_from_them": 0, "ωB97M-V_charge_on_them_e": 0.42, "B3LYP-D4_bonds_to_the_centre_Å": {"H₂O": [2.046, 2.055]}, "ωB97M-V_chemical_potential_less_that_with_no_outer_waters_kJ_per_mol": -24.2}, {"hydrogen_bonds_given_to_the_outer_waters": 4, "hydrogen_bonds_taken_from_them": 0, "ωB97M-V_charge_on_them_e": 0.4, "B3LYP-D4_bonds_to_the_centre_Å": {"H₂O": [2.044, 2.048]}, "ωB97M-V_chemical_potential_less_that_with_no_outer_waters_kJ_per_mol": -22.8}]}, {"species": "C₂H₇NO", "spin": "singlet", "the_ligands'_movable_protons_are_on": {"alcohol O": 1}, "most_positive_proton": {"on": "O", "ωB97M-V_charge_e": 0.397, "B3LYP-D4_bond_length_Å": 0.97}, "ωB97M-V_most_negative_donor's_charge_e": -0.72, "ωB97M-V_levels_eV": {"highest filled": -9.259, "lowest empty": 1.244}, "ωB97M-V_dipole_D": 1.69, "ωB97M-V_SMD_solvation_energy_kJ_per_mol": -39.8, "CCSD_T1_diagnostic": 0.0097, "B3LYP-D4_zero_point_energy_kJ_per_mol": 255.5, "symmetry_number": 1, "searched": {"relaxations by the learned potential": 132, "constitutions ranked by DFT": 2, "forms that DFT began to relax": 4}, "its_clusters_with_outer_waters": [{"hydrogen_bonds_given_to_the_outer_waters": 1, "hydrogen_bonds_taken_from_them": 3, "ωB97M-V_charge_on_them_e": -0.17, "ωB97M-V_chemical_potential_less_that_with_no_outer_waters_kJ_per_mol": 5.1}, {"hydrogen_bonds_given_to_the_outer_waters": 2, "hydrogen_bonds_taken_from_them": 3, "ωB97M-V_charge_on_them_e": -0.16, "ωB97M-V_chemical_potential_less_that_with_no_outer_waters_kJ_per_mol": 7.3}, {"hydrogen_bonds_given_to_the_outer_waters": 1, "hydrogen_bonds_taken_from_them": 2, "ωB97M-V_charge_on_them_e": -0.12, "ωB97M-V_chemical_potential_less_that_with_no_outer_waters_kJ_per_mol": 11.8}]}, {"species": "[Au(C₂H₇NO)(H₂O)]⁺", "spin": "singlet", "coordination_number": 2, "shape": "linear", "opposite_each_other": ["H₂O and amine N of C₂H₇NO"], "bonds_to_the_centre": [{"donor": "amine N of C₂H₇NO", "B3LYP-D4_lengths_Å": [2.05], "ωB97M-V_bond_orders": [0.47]}, {"donor": "H₂O", "B3LYP-D4_lengths_Å": [2.098], "ωB97M-V_bond_orders": [0.28]}], "ωB97M-V_charges_e": {"Au": 0.52, "C₂H₇NO": 0.31, "H₂O": 0.18}, "the_ligands'_movable_protons_are_on": {"alcohol O": 1}, "most_positive_proton": {"on": "O", "ωB97M-V_charge_e": 0.453, "B3LYP-D4_bond_length_Å": 0.974}, "ωB97M-V_levels_eV": {"highest filled": -9.958, "lowest empty": 0.637}, "ωB97M-V_dipole_D": 3.53, "ωB97M-V_SMD_solvation_energy_kJ_per_mol": -274.0, "CCSD_T1_diagnostic": 0.012, "B3LYP-D4_zero_point_energy_kJ_per_mol": 331.2, "symmetry_number": 1, "searched": {"relaxations by the learned potential": 176, "constitutions ranked by DFT": 10, "forms that DFT began to relax": 10}, "B3LYP-D4_harmonic_wavenumbers_cm⁻¹": "89i 51 104 123 177 190 206 347 418 475 537 569 688 745 876 889 1043 1059 1086 1152 1204 1249 1277 1342 1396 1445 1455 1468 1567 1586 3015 3063 3075 3146 3457 3512 3709 3778 3799", "B3LYP-D4_atoms_Å": "Au 0.000 0.000 0.000; N -1.058 0.303 -1.730; C -0.806 -0.614 -2.877; C -1.115 -2.055 -2.539; O -2.496 -2.164 -2.200; H -2.056 0.276 -1.494; H -0.876 1.266 -2.033; H 0.249 -0.524 -3.168; H -1.432 -0.281 -3.720; H -0.874 -2.678 -3.419; H -0.484 -2.391 -1.696; O 1.036 -0.266 1.804; H -2.670 -3.059 -1.875; H 1.857 0.256 1.850; H 1.301 -1.192 1.957", "its_clusters_with_outer_waters": [{"hydrogen_bonds_given_to_the_outer_waters": 4, "hydrogen_bonds_taken_from_them": 2, "ωB97M-V_charge_on_them_e": 0.19, "B3LYP-D4_bonds_to_the_centre_Å": {"amine N of C₂H₇NO": [2.048], "H₂O": [2.07]}, "ωB97M-V_chemical_potential_less_that_with_no_outer_waters_kJ_per_mol": -0.6}], "the_first_cluster's_B3LYP-D4_atoms_Å": "Au 0.000 0.000 0.000; N -1.537 -0.084 -1.351; C -1.261 -0.464 -2.760; C -0.636 -1.840 -2.899; O -1.477 -2.872 -2.373; H -2.210 -0.750 -0.957; H -2.045 0.819 -1.349; H -0.586 0.285 -3.198; H -2.215 -0.431 -3.311; H -0.476 -2.040 -3.969; H 0.342 -1.874 -2.391; O 1.458 0.041 1.468; H -1.167 -3.125 -1.469; H 2.266 -0.486 1.180; H 1.060 -0.449 2.262; O -4.113 -2.446 -1.567; H -4.624 -3.208 -1.934; H -3.216 -2.557 -1.960; O 3.576 -1.347 0.716; H 3.534 -1.543 -0.233; H 3.553 -2.227 1.162; O -2.360 -0.658 2.597; H -2.703 -1.364 2.001; H -2.249 0.114 2.021; O -5.185 -4.640 -2.832; H -4.300 -4.816 -3.239; H -5.356 -5.402 -2.257; O 0.245 -1.245 3.403; H -0.695 -1.072 3.154; H 0.391 -2.202 3.194; O -2.665 -4.802 -3.925; H -2.162 -4.152 -3.378; H -2.186 -5.639 -3.831; O -3.235 -2.747 0.996; H -3.757 -3.413 1.468; H -3.661 -2.646 0.104; O -0.686 -3.335 0.216; H -0.254 -2.463 0.269; H -1.595 -3.171 0.577; O -3.445 2.100 -1.543; H -3.720 2.495 -0.702; H -4.108 1.387 -1.721; O 0.679 -3.874 2.664; H 0.223 -3.838 1.796; H 1.636 -3.893 2.445; O -5.170 0.029 -2.094; H -4.783 -0.870 -1.940; H -5.429 0.034 -3.028; O 3.435 -3.760 2.072; H 3.779 -4.520 1.576; H 3.968 -3.732 2.883"}], "run_times": ["a search by a learned potential (OrbMol-v2, with a cheap continuum), with single points by B3LYP-D4 in C-PCM water in PySCF, 3 runs (3 to 11 atoms): 18 to 53 s each on 8 vCPUs (AMD EPYC).", "relaxation of the likeliest forms by B3LYP-D4 in C-PCM water, in PySCF, 4 runs (3 to 11 atoms): 17 to 141 s each on 4 vCPUs (AMD EPYC, Intel Xeon).", "a search by a learned potential (OrbMol-v2, with a cheap continuum), with single points and forces by B3LYP-D4 in C-PCM water in PySCF, 2 runs (10 to 18 atoms): 76 to 208 s each on 8 vCPUs (AMD EPYC).", "vibrations by B3LYP-D4 in C-PCM water, in PySCF, 3 runs (3 to 11 atoms): 5 to 93 s each on 4 vCPUs (AMD EPYC).", "def2-TZVPD single points in PySCF, in four functionals in SMD water, and in ωB97M-V also in C-PCM and a vacuum, 10 runs (3 to 15 atoms): 11 to 271 s each on 4 vCPUs (AMD EPYC, Intel Xeon).", "a search for forms with more bound waters by a learned potential (OrbMol-v2, with a cheap continuum), with single points by B3LYP-D4 in C-PCM water in PySCF, 2 runs (10 to 18 atoms): 23 to 44 s each on 8 vCPUs (AMD EPYC, Intel Xeon).", "a search of outer waters by a learned potential (OrbMol-v2, with a cheap continuum), 7 runs (43 to 51 atoms): 537 to 1,273 s each on 32 vCPUs (AMD EPYC).", "relaxation with outer waters by B3LYP-D4 in C-PCM water, in PySCF, 7 runs (43 to 51 atoms): 338 to 847 s each on 16 vCPUs (AMD EPYC, Intel Xeon).", "vibrations with outer waters by B3LYP-D4 in C-PCM water, in PySCF, 8 runs (43 to 51 atoms): 1,168 to 1,754 s each on 32 vCPUs (AMD EPYC, Intel Xeon).", "def2-TZVPD single points in PySCF, in three functionals in SMD water, 3 runs (43 atoms): 1,108 to 1,358 s each on 8 vCPUs (AMD EPYC, Intel Xeon).", "def2-TZVPD single points in PySCF, in three functionals in SMD water, 4 runs (47 to 51 atoms): 525 to 772 s each on 16 vCPUs (AMD EPYC, Intel Xeon).", "relaxation of the likeliest forms by B3LYP-D4 in C-PCM water, in PySCF, 2 runs (15 to 18 atoms): 99 to 496 s each on 8 vCPUs (AMD EPYC, Intel Xeon).", "vibrations by B3LYP-D4 in C-PCM water, in PySCF (15 atoms): 187 s on 16 vCPUs (AMD EPYC)."]}